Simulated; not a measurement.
{"formula": "MgSbAsO6", "space_group": "P-31c", "property": "Mössbauer parameters", "of": {"nucleus": "121Sb"}, "method": {"name": "r²SCAN", "program": "dft", "known_error": "In our tests its isomer shifts missed 16 measured ones by 0.5 mm/s on average, and its quadrupole couplings missed 83 measured ones of various elements, three of them Sb's, by 10% in the median."}, "notes": ["The parameters are for atoms at rest. Velocities are for the γ ray of 37.13 keV. The coupling is eQVzz, for the ground level's tabulated quadrupole moment Q of −543 mb (Stone, IAEA, INDC(NDS)-0833, 2021).", "The isomer shift is against InSb, from the density at the nucleus by a straight line that is fitted to the measured shifts of 16 sites. In our tests that line put InSb itself at +0.47 mm/s, and not at zero. How well it ranks similar crystals hasn't been tested.", "Spin–orbit coupling is left out, which can move the gradients at and beside Sb. In our tests it moved some heavy elements' by next to nothing, and Bi's in Bi₂Se₃ by over half.", "The remaining notes are on the crystal's structure and ground state.", "The gap in r²SCAN is typically 20 to 30% too narrow, by our tests."], "values": {"sites": {"Sb": {"isomer_shift_mm_per_s": 8.06, "quadrupole_coupling_mm_per_s": -2.98, "Vzz_1e21_V_per_m2": 6.8, "asymmetry": 0, "Vzz_axis": "along c"}}}, "structure": {"cell": {"a": 4.981, "c": 9.041}, "sites": [["Mg", "2b", 0, 0, 0], ["Sb", "2c", "1/3", "2/3", 0.25], ["As", "2d", "2/3", "1/3", 0.25], ["O", "12i", 0.0216, 0.3677, 0.6354]], "relaxed_in": "r²SCAN", "starting_structure": "a calculated one from the Alexandria database"}, "ground_state": {"method": "r²SCAN", "program": "dft", "energy_above_hull_meV_per_atom": 51, "magnetic_order": "none"}, "notes_on_the_results": {"notes": ["By Löwdin's projections, Sb's valence shell holds 0.99 s and 1.75 p electrons, of which the p orbital along the axis of Vzz holds 0.58 electrons, and the two across it 0.59 each on average. These counts move charge from anions to cations, so they compare only between sites with like neighbours, and to about 0.03 electron. In our tests an imbalance of under 0.2 electron followed the gradient poorly. In a few test crystals an s electron was worth about −19 mm/s of shift, and a p electron +1."]}, "run_times": {"this_property": ["r²SCAN single point with electric field gradients (18 atoms, 256 k-points): 12 s on 4 vCPUs (AMD EPYC).", "r²SCAN single point (18 atoms, 256 k-points): 20 s on 4 vCPUs (AMD EPYC).", "Together these used 2.1 vCPU-minutes."]}}